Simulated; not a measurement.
{"film": "amorphous In–Ga oxide (In:Ga = 1:5)", "defect": "an oxygen vacancy", "method": "Plane-wave PAW DFT in VASP 6.6.1, with the potentials In_d, Ga_d_GW, Zn, O and H, at 450 eV, in a periodic amorphous cell of about 72 metal atoms, made self-consistent at the one k-point (¼, ¼, ¼). Each run begins with a rough one in PBEsol, which in a charged cell gives a BRMIX warning, as it starts from neutral atoms. Every run is a single point at a structure that r²SCAN relaxed in our DFT code, in a cell that a learned potential had quenched. A defect's structure is a minimum from a search about one site. It needn't be the lowest there, nor its charge the stable one. The cell has one defect for about 100 O, and a uniform background cancels any charge. Its O are matched to the perfect film's by the least movement, which also names any vacant site, and a distance from the defect is from the nearest of that site and its H. r²SCAN and LAK are meta-GGAs, and HSE06 is a screened hybrid. A shift is a core electron's binding energy, as XPS sees it, less its element's mean in the perfect cell. An initial-state shift has no hole, and is that of the depth of r²SCAN's 1s level, for the metals too. A shift with the hole comes from the cost in total energy of taking an electron from one atom's O 1s, In 3d, Ga 2p or Zn 2p shell and out of the cell, while the valence electrons relax, without spin, and the atoms and the other core electrons are held. That cost less the 1s level's depth is set against its mean over eight O, or two atoms of that metal, drawn at random from the perfect cell, and the difference is added to the initial-state shift. A defect's cell is aligned with the perfect one on the levels of the half of the atoms that lie furthest from the defect. The atoms described are any hydroxyl's O, the nearest metal to any H on metal and, where electrons are trapped, the nearby metal or pair of metals whose spheres gain most s electrons in r²SCAN. Beside an H, those must also match the metals that hold the electrons in our DFT code. If that leaves no O or no metal, the most changed one is added, which is that within 4 Å whose 1s level the defect moves most, up or down. In, Ga and Zn count as bonded to O within 2.65, 2.35 and 2.5 Å, and to H within 2.45, 2.2 and 2.25, and H to O within 1.3.", "film's_making": "The film is modelled by 8 cubic, periodic and stoichiometric cells of 180 atoms, with no surface and no hydrogen of their own. A learned potential cooled each from a melt, at 10 K/ps from 1,900 to 700 K, at no pressure. r²SCAN relaxed the cells to zero pressure, though a cube keeps a shear stress of about 1 GPa, and aged them: it put a vacancy (neutral, and +2) or a proton at each O, or a hydride beside each metal atom, relaxed, undid that and relaxed again, and kept any form that was over 0.04 eV lower with no O–O or metal–metal bond. A wider search can still find lower ones. A sputtered or ALD film isn't made so, and its structure may differ.", "known_errors": "An initial-state shift can have the wrong sign beside a defect: in our first 450 or so defects, r²SCAN's hole added 0.4 to 1.0 eV at a hydroxyl, and took 0.3 to 1.0 eV from a metal with trapped electrons, 0.2 ± 0.1 from a hydride's metal and 0.1 ± 0.2 from an O beside a vacancy. Beside a charged defect that was alone, with no free carriers, the shifts would be roughly 0.2 eV higher for each positive charge and lower for each negative one, which can be 100% of them, and that isn't added. The few drawn atoms leave the zero of the shifts with a hole unsure by about 0.04 eV, or 8% of a shift of 0.5 eV. In five defects' cells, a cutoff of 600 eV or four k-points moved r²SCAN's shifts by at most 0.01 eV, or 2% of their mean size. Between gases, such shifts were within about 5% of those of PySCF with all electrons, though each metal had only two or three gases. No larger cell was tried, and no second code has repeated a film.", "lab_check": "Against hydroxyls' measured O 1s shifts in eight crystalline hydroxides and oxyhydroxides, r²SCAN's were 14% (0.16 eV) off on average, mostly too small, which passes our bar of 25%. LAK's and HSE06's were 12% off. In amorphous InGaZnO₄, ZnGa₂O₄ and ZnAl₂O₄, seven separations of O 1s from a metal's line, less the same in that metal's own oxide, were 92% (0.23 eV) off in r²SCAN, which misses that bar, though the sources themselves scatter by 0.1 to 0.3 eV. The shifts of metal–metal bonds in GaSe and InSe had the right sign and were 33% too small, but are too few for a test. No shift at a vacancy or a hydride was checked.", "series": "XPS shifts: oxygen vacancies in amorphous In–Ga oxide (In:Ga = 1:5)", "cell": {"name": "cell 4, site 140", "atoms_with_no_defect": "In12 Ga60 O108", "side_Å": 13.06, "film's_density_g/cm³": 5.5}, "charge": "0", "metals_about_the_vacant_site_in_the_perfect_film": "Ga4", "atoms_within_4_Å_of_the_defect_or_described_below,_by_their_numbers_in_this_cell,_xyz_in_Å": "the vacant site: 0.00 0.00 0.00; Ga 66: 1.55 -0.82 -0.61; Ga 23: -0.77 -0.71 -1.55; O 139: 1.97 0.47 0.81; Ga 37: 0.86 1.76 1.40; O 164: -2.34 -0.83 -0.36; O 81: -0.20 2.70 0.20; Ga 15: -2.36 -0.28 1.39; O 91: -0.63 0.94 -2.52; O 131: 1.44 -2.47 0.54; O 140: -1.18 -1.32 2.37; Ga 48: -0.40 2.55 -1.63; Ga 29: 0.34 -2.29 2.01; O 137: -2.28 1.53 1.41; O 154: -0.17 1.22 2.84; O 117: 1.74 -1.78 -2.29; O 74: 3.33 -0.26 -1.24; O 159: -1.72 -1.76 -2.84; O 130: 1.15 2.97 -2.41", "about_this_form": ["The film doesn't go back once this defect is undone, so its changes include a lasting rearrangement."], "atoms": [{"line": "O 1s of atom 74", "is": "the most changed O within 4 Å", "neighbours_(and_how_many_O_each_metal_has)": "Ga at 1.87 Å (5 O), Ga at 1.97 Å (4 O), In at 2.03 Å (6 O)", "from_the_defect_Å": 3.56, "in_the_perfect_film": "Ga at 1.80 Å (4 O), Ga at 1.90 Å (5 O), In at 2.18 Å (6 O)", "moved_from_there_Å": 0.23, "initial-state_shift_in_r²SCAN_eV": -0.67, "of_which_the_change_from_the_perfect_film_eV": -0.8, "shift_with_the_hole_eV": {"r²SCAN": -0.78, "LAK": -0.79, "HSE06": -0.82}}, {"line": "Ga 2p of atom 23", "is": "a metal with a share of the trapped electrons", "neighbours": "O at 1.92, 1.92 and 1.97 Å; nearest metal Ga at 2.50 Å", "from_the_defect_Å": 1.87, "in_the_perfect_film": "O at 1.88, 1.89, 1.92, 1.97 and 2.06 Å; nearest metal Ga at 2.90 Å", "moved_from_there_Å": 0.19, "s_electrons_gained_in_r²SCAN": 0.18, "initial-state_shift_in_r²SCAN_eV": -0.1, "of_which_the_change_from_the_perfect_film_eV": -0.16, "shift_with_the_hole_eV": {"r²SCAN": -0.59, "LAK": -0.61, "HSE06": -0.66}}, {"line": "Ga 2p of atom 66", "is": "a metal with a share of the trapped electrons", "neighbours": "O at 1.95, 1.96, 1.97 and 2.01 Å; nearest metal Ga at 2.50 Å", "from_the_defect_Å": 1.85, "in_the_perfect_film": "O at 1.90, 1.92, 1.92, 1.93 and 1.93 Å; nearest metal Ga at 2.90 Å", "moved_from_there_Å": 0.33, "s_electrons_gained_in_r²SCAN": 0.07, "initial-state_shift_in_r²SCAN_eV": -0.35, "of_which_the_change_from_the_perfect_film_eV": -0.26, "shift_with_the_hole_eV": {"r²SCAN": -0.81, "LAK": -0.83, "HSE06": -0.88}}], "other_atoms_within_4_Å": {"columns": "the atom (and its neighbours), its distance from the defect in Å, its initial-state shift in r²SCAN, and the change in that from the perfect film, in eV", "rows": ["O 139 (InGa2) 2.18 -0.35 -0.07", "Ga 37 (4 O, was 5 O) 2.40 -0.23 -0.17", "O 164 (Ga3) 2.50 0.24 0.11", "O 81 (Ga3) 2.72 0.35 0.17", "Ga 15 (4 O) 2.76 -0.15 -0.10", "O 91 (Ga3) 2.77 0.11 -0.23", "O 131 (Ga3) 2.90 0.28 -0.24", "O 140 (InGa2) 2.96 0.21 -0.06", "Ga 48 (4 O) 3.05 -0.26 -0.06", "Ga 29 (4 O) 3.07 0.33 -0.09", "O 137 (InGa2) 3.09 -0.40 -0.05", "O 154 (Ga3) 3.09 -0.27 -0.42", "O 117 (Ga3) 3.39 -0.79 -0.70", "O 159 (Ga3) 3.76 -0.18 -0.05", "O 130 (Ga2) 4.00 -0.90 0.12"]}, "initial-state_shifts_in_r²SCAN_of_the_cell's_107_O": {"mean_change_from_the_perfect_film_of_the_12_within_4_Å_eV": -0.18, "greatest_eV": {"here": 0.91, "at_the_same_sites_in_the_perfect_film": 1.01}, "number_over_+0.8_eV": {"here": 2, "at_the_same_sites_in_the_perfect_film": 3}}, "mean_seconds_for_one_hole_on_16_vCPUs,_with_the_last_two_starting_from_r²SCAN's_orbitals": {"the start in PBEsol": 239, "r²SCAN": 357, "LAK": 392, "HSE06": 2449}, "run_times": ["r²SCAN ground state, with core levels and field gradients, in VASP, 2 runs (179 to 180 atoms): 543 to 686 s each on 16 vCPUs (AMD EPYC, Intel Xeon).", "single points with a core hole in r²SCAN, then LAK, then HSE06, in VASP, 3 runs (179 atoms): 3,100 to 3,716 s each on 16 vCPUs (AMD EPYC, Intel Xeon).", "LAK ground state, with core levels and field gradients, in VASP (179 atoms): 703 s on 16 vCPUs (Intel Xeon).", "HSE06 ground state, with core levels and field gradients, in VASP (179 atoms): 3,799 s on 16 vCPUs (AMD EPYC)."]}